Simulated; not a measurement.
{"formula": "KCuRhBr6", "space_group": "C2", "property": "effective masses", "method": {"name": "r²SCAN+rVV10 without spin–orbit coupling or phonons, as the bare bands' conductivity masses, averaged over each edge's carriers at 300 K", "program": "The DFT code and BoltzTraP2 26.3.1"}, "notes": ["A carrier's mass is the harmonic mean over directions.", "The distance to the next band is the least at one k-point, among the states within 0.1 eV of the edge.", "A density-of-states mass is that of one band with both spins which would hold as many carriers.", "The moments are held in their order, which a real crystal may have lost at 300 K. Another order, even of nearly the same energy, can halve or double a heavy mass.", "Coordinates of k are in the reciprocal axes of the conventional cell.", "The remaining notes are on the crystal's structure and ground state.", "r²SCAN binds monovalent Cu in halides too weakly against divalent Cu and the metal, by 0.3 to 0.5 eV for each Cu atom in our tests against measurement. So it makes the real CuCl, CuBr and CuI unstable, and halides with less Cu too stable.", "Without a U, the gap in r²SCAN+rVV10 of a compound with moments on an open d shell can be several times too narrow.", "r²SCAN+rVV10 can choose the wrong magnetic order, or give one to a crystal that really has none."], "caution": "Some of these results are doubtful; see the notes after them.", "values": {"electron_mass_mₑ": 8.9, "electron_masses_by_direction_mₑ": {"at 21° from the normal to the bc plane": 5.3, "at 20° from [10−1]": 9.2, "along b": 25}, "electron_density_of_states_mass_mₑ": 6.3, "effective_density_of_conduction_states_at_300_K_per_cm3": 4e+20, "conduction_bottom_at": "near k = (0.45, 0, 0.38)", "distance_to_the_next_conduction_band_of_its_spin_eV": 1.24, "distance_to_the_conduction_bottom_of_the_other_spin_eV": 1.25, "hole_mass_mₑ": 7.1, "hole_masses_by_direction_mₑ": {"at 8° from [10−1]": 5.0, "along b": 7.3, "at 2° from [101]": 11}, "hole_density_of_states_mass_mₑ": 4.8, "effective_density_of_valence_states_at_300_K_per_cm3": 2.6e+20, "valence_top_at": "near k = (0.54, 0, −0.24)", "distance_to_the_next_valence_band_of_its_spin_eV": 0.2, "distance_to_the_valence_top_of_the_other_spin_eV": 0.23}, "structure": {"cell": {"a": 6.444, "b": 11.461, "c": 7.162, "beta": 90.92}, "sites": [["K", "2a", 0, 0, 0], ["Cu", "2b", 0, 0.3353, 0.5], ["Rh", "2b", 0, 0.6731, 0.5], ["Br", "4c", 0.1417, 0.5157, 0.3043], ["Br", "4c", 0.1846, 0.823, 0.3109], ["Br", "4c", 0.193, 0.1875, 0.2859]], "relaxed_in": "r²SCAN+rVV10", "starting_structure": "a calculated one from the Alexandria database"}, "ground_state": {"method": "r²SCAN+rVV10", "program": "dft", "energy_above_hull_meV_per_atom": 62, "magnetic_order": "ferromagnetic", "kind_of_order_is_decided_in_this_method": false}, "notes_on_the_results": {"notes": ["The gap of these bands, 0.33 eV, is well under HSE06's, 1.77, but HSE06 can overstate the gaps of such compounds, so either may be the nearer.", "The remaining notes are on the crystal's structure and ground state.", "The crystal's relaxation began in space group P312 with 9 atoms in the primitive cell, and didn't keep that symmetry.", "The magnetic order is undecided, since the lowest states are too close to rank with confidence."], "on_the_method": {"known_error": "We have no test on magnets or on bands as narrow as its electrons' and holes', whose masses depend strongly on the functional, and whose real carriers often hop as small polarons."}}, "run_times": {"this_property": ["r²SCAN+rVV10 single point with band energies, 5 runs (9 atoms, 144 k-points, spin-polarised): from 15 s (bands at 1 k-point) to 53 s (bands at 320 k-points) on 16 vCPUs (Intel Xeon), summing to 3.5 min.", "BoltzTraP2, band interpolation and Boltzmann transport (9 atoms, 7 bands, 333 irreducible k-points): 6 s on 4 vCPUs (AMD EPYC).", "Together these used 56 vCPU-minutes."]}}